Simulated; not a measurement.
{"formula": "Se2S", "space_group": "C2", "property": "band gap under pressure", "method": {"name": "r²SCAN+rVV10, from cells of slightly less and more volume with the shape and atoms relaxed, at 0 K", "program": "dft", "known_error": "In our tests of r²SCAN on nine mostly stiff crystals without moments, the gap's dE/d ln V was on average 1.0 eV from the measured one and its dE/dP 7 meV per GPa, though a soft crystal's error per GPa can be many times that."}, "notes": ["Its molecules, chains or layers are only weakly bound to one another, so the modulus, and any slope per GPa, is rough.", "The remaining notes are on the crystal's structure and ground state.", "The gap in r²SCAN+rVV10 is typically 20 to 30% too narrow, by our tests."], "structure": {"cell": {"a": 7.288, "b": 4.448, "c": 4.824, "beta": 90.69}, "sites": [["Se", "4c", 0.1148, 0, 0.3256], ["S", "2a", 0, 0.6933, 0]], "relaxed_in": "r²SCAN+rVV10", "starting_structure": "a calculated one from the Alexandria database"}, "values": {"gap_slope_with_pressure_meV_per_GPa": -189, "gap_slope_with_log_volume_eV": 2.54, "least_direct_gap_slope_with_log_volume_eV": 3.16, "hydrostatic_bulk_modulus_GPa": 13.4}, "ground_state": {"method": "r²SCAN+rVV10", "program": "dft", "energy_above_hull_meV_per_atom": 35, "band_gap_eV": 1.45, "magnetic_order": "none"}, "notes_on_the_results": {"notes": ["With 2% less and more volume (steps of 0.02 in ln V), and the shape and atoms relaxed, the pressure changes by +0.29 and −0.25 GPa, which is a bulk modulus of 13.4 GPa. Each 1% of volume changes a by 0.48%, b by 0.59% and c by −0.06%, and the angles too.", "The r²SCAN+rVV10 gap changes by −50 meV when squeezed and by +52 meV when stretched, so dE/d ln V is 2.54 eV and dE/dP is −188.9 meV per GPa.", "The least direct gap changes by −64 meV when squeezed and by +63 meV when stretched, so its dE/d ln V is 3.16 eV and its dE/dP is −235.5 meV per GPa."]}, "run_times": {"this_property": ["r²SCAN+rVV10 relaxation in a fixed cell, 9 runs (3 atoms, 486 k-points): from 7 s (1 step) to 12 s (5 steps) on 16 vCPUs (AMD EPYC), summing to 80 s.", "r²SCAN+rVV10 single point with band energies, 3 runs (3 atoms): from 8 s (135 k-points, bands at 93 k-points) to 9 s (128 k-points, bands at 93 k-points) on 4 vCPUs (AMD EPYC), summing to 26 s.", "Together these used 23 vCPU-minutes."]}}